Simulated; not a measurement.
{"formula": "Mn2PdTe4", "space_group": "Fd-3m", "property": "plasma frequency and Fermi velocity", "method": {"name": "r²SCAN+rVV10", "program": "The DFT code and BoltzTraP2 26.3.1", "known_error": "In our tests on 28 metals, its plasma frequencies missed the measured ones by 13% in the median and were mostly too high, most of all in the magnets Fe and FeSn, at 1.7 and 2.6 times the measured."}, "notes": ["BoltzTraP2 interpolated the bands from 35 irreducible k-points. The sums over the Fermi surface are at 300 K, without spin–orbit coupling. The plasma frequency is Drude's, unscreened. All electrons are taken to have one mean free path λ, which isn't calculated. Correlations that make electrons heavier are left out.", "These are the figures of the magnetic order that is given, and can change much with that order.", "The remaining notes are on the crystal's structure and ground state.", "r²SCAN+rVV10 can give a metal moments that are too large, or that the real one lacks, and can choose the wrong order."], "structure": {"origin_choice": 2, "cell": {"a": 11.283}, "sites": [["Mn", "16c", 0, 0, 0], ["Pd", "8b", 0.375, 0.375, 0.375], ["Te", "32e", 0.242, 0.242, 0.242]], "relaxed_in": "r²SCAN+rVV10", "starting_structure": "a calculated one from the Alexandria database"}, "values": {"plasma_frequency_eV": 3.23, "rms_fermi_velocity_1e5_m_per_s": 5.11, "resistivity_times_mean_free_path_1e-16_ohm_m2": 26.9, "spin_polarisation_of_current_percent": 38}, "ground_state": {"method": "r²SCAN+rVV10", "program": "dft", "energy_above_hull_meV_per_atom": 78, "magnetic_order": "ferrimagnetic"}, "notes_on_the_results": {"notes": ["The mean plasma frequency is 2.68 eV for the majority spin and 1.79 eV for the minority spin, which add in squares. In these sums the two spins have 0.29 and 0.10 states per eV and atom, with root-mean-square velocities of 4.90 and 5.69 × 10⁵ m/s. With one relaxation time, the current's spin polarisation is 38%, in favour of the majority spin.", "The remaining notes are on the crystal's structure and ground state.", "Another structure of this formula, one from Alexandria in space group C2/m, lies 28 meV per atom below the crystal."]}, "run_times": {"this_property": ["r²SCAN+rVV10 single point with band energies, 3 runs (14 atoms, 7×7×7 k-mesh, spin-polarised): from 24 s (bands at 16 k-points) to 1.7 min (bands at 320 k-points) on 16 vCPUs (Intel Xeon), summing to 2.6 min.", "BoltzTraP2, band interpolation and Boltzmann transport, 2 runs (14 atoms, 11 bands): 5 s (16 irreducible k-points) and 5 s (35 irreducible k-points) on 4 vCPUs (AMD EPYC).", "Together these used 43 vCPU-minutes."]}}